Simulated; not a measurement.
{"formula": "InTa7O19", "space_group": "P-6c2", "property": "large polarons", "method": {"name": "r²SCAN, by Fröhlich's model and Feynman's solution of it, from the band masses, the Born charges and the vibrations at Γ", "program": "dft", "known_error": "In our tests on six simple semiconductors and halides, the electrons' coupling lay within 20% of the value that follows from measurements in five (listed by Devreese, arXiv:cond-mat/0004497) and was half of it in CuCl (whose measured phonon we took from memory), and holes, edges of d or f bands and compounds of Pb, Bi or Po weren't tested."}, "notes": ["Spin–orbit coupling is left out. Where an edge is made of the levels of In or Ta, other than s levels, it can change that carrier's mass severalfold, and the other values change with the mass.", "Masses are in electron masses, at the polar phonons' energy from each band edge, and α is the Fröhlich coupling. The model leaves out short-range forces, which can trap a carrier whatever its α.", "The remaining notes are on the crystal's structure and ground state.", "The gap in r²SCAN is typically 20 to 30% too narrow, by our tests."], "values": {"electron_frohlich_coupling": null, "electron_polaron_binding_meV": null, "electron_polaron_mass_m_e": null, "hole_frohlich_coupling": 3.55, "hole_polaron_binding_meV": 287, "hole_polaron_mass_m_e": 6.9, "mean_longitudinal_polar_phonon_meV": 77}, "structure": {"cell": {"a": 6.19, "c": 20.011}, "sites": [["In", "2a", 0, 0, 0], ["Ta", "2c", "1/3", "2/3", 0], ["Ta", "12l", 0.0268, 0.3324, 0.1558], ["O", "4g", 0, 0, 0.1369], ["O", "4h", "1/3", "2/3", 0.1622], ["O", "6k", 0.0493, 0.301, 0.25], ["O", "12l", 0.0987, 0.3678, 0.0553], ["O", "12l", 0.4213, 0.0876, 0.6529]], "relaxed_in": "r²SCAN", "starting_structure": "a calculated one from the Materials Project"}, "ground_state": {"method": "r²SCAN", "program": "dft", "energy_above_hull_meV_per_atom": 32, "magnetic_order": "none"}, "notes_on_the_results": {"notes": ["ε∞ is 5.21 and ε₀ is 49.0, and 1/ε∞ − 1/ε₀, as a mean over directions, is 0.169. The longitudinal polar modes that screen most lie between 44 and 118 meV.", "Electrons, at Γ: by our interpolation, one of their bands is flat, or curves the other way, in some direction, so no mass is given, and the model isn't applied.", "Holes, at Γ: the conductivity mass is 3.0, and α uses ⟨√m⟩² = 2.3, over 2 bands. Summed over the polar modes, α is 3.55, and with a mean phonon of 77 meV the length √(ħ/2mω) is 4.6 Å. The polaron is bound by 287 meV, and its mass is 6.9. The bands' mixing, which is left out, would make the polaron heavier. By direction and band, the masses run from about 1.2 to 5.3 or more, so one mass stands for them only roughly. So heavy a carrier, with so short a length, may really be a small polaron, which this model doesn't describe. The band is no ellipsoid, and by a rough estimate its warping could change the polaron's mass by a tenth to a fifth. Another valley at K, 0.15 eV further from the gap, is left out.", "Each band within 0.12 eV of an edge is calculated out to 0.4 Å⁻¹ from it, and interpolated smoothly between the calculated directions. The conductivity mass is from the carriers' mean squared speed in those bands, by Boltzmann's weights. Their kT is set to two fifths of the phonons' energy, so that a parabolic band's current would be carried at that energy.", "For the coupling and the range of masses, a band is taken as a parabola in each direction, which understates α and the polaron's mass where it flattens further out. Where it doesn't reach the phonons' energy, the parabola is fitted where it comes nearest to that, and is rough. In the coupling, a split-off band counts by its Boltzmann factor at 300 K, or is left out if it's over 0.04 eV away and flat in some direction. A polaron's mass is the conductivity mass times the factor that Feynman's whole solution gives for the ellipsoid that best fits its band."]}, "run_times": {"this_property": ["r²SCAN DFPT Γ-point phonons, permittivity and Born charges with their ground state (54 atoms, 50 k-points, further k-points of its own for the field's response): 4.9 min on 16 vCPUs (AMD EPYC).", "r²SCAN single point with band energies, 3 runs (54 atoms, 32 k-points): from 11 s (bands at 9 k-points) to 33 s (bands at 42 k-points) on 16 vCPUs (AMD EPYC), summing to 59 s.", "r²SCAN single point with band energies (54 atoms, 32 k-points, bands at 11 k-points): 76 s on 4 vCPUs (Intel Xeon).", "r²SCAN single point with band energies (54 atoms, 32 k-points, bands at 169 k-points): 3.3 min on 16 vCPUs (Intel Xeon).", "Together these used 2.5 vCPU-hours."]}}